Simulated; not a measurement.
{"material": "amorphous SiO₂/largely crystalline HfO₂ with an oxide layer of 75% Sn and 25% Sc", "family": "dipole layers between amorphous silica and largely crystalline hafnia", "design": {"dopant": "Sc", "codopant": "Sn", "share": 75}, "added_cations_1e14_per_cm2": {"Sc": 1.81, "Sn": 5.44}, "method": "Learned potentials made this structure. NEP89 quenched the two films, and PET-MAD relaxed them, and then, with every mass set to 25 u, melted the middle of the stack at 5000 K, held it at 3200 K for 4.5 ps, cooled it to 1400 K in 9 ps and then to 100 K, and relaxed it. r²SCAN at 500 eV (PAW, Γ point, dipole correction) then relaxed it for up to 12 steps, towards 0.12 eV/Å. Atoms tagged 0 stayed where the potentials put them, and those tagged 2 moved as one body. The undoped stacks' and crystalline oxides' values were calculated beforehand in the DFT code, with the same PAW files. A threshold shift is the vacuum step of a blank, which is the same stack with a layer of HfO₂, less this stack's.", "check_against_measurements": "This method missed its check: for six elements, differences between mean shifts were 0.32 V off, where 0.25 was allowed and predicting no change gives 0.44. That supports a large change's direction, and not its size. The other quantities are unchecked. Measured with Sc alone, in other stacks: −0.05 V for a whole film of its oxide, with fixed charge taken out (Adachi et al., ECS Transactions 11(4), 157, 2007). No measured shift was compared for Sn.", "limits": "There is no silicon channel, gate metal or fixed charge, and the layer was put at the interface by hand. The potentials have no explicit long-range electrostatics. PET-MAD's energies favour large dipoles more than r²SCAN's do, so it probably exaggerates differences between layers. The slab's free faces can set its gap. The melt's height is fixed by an assumed volume for each oxide, which the added thickness mostly repeats.", "note": "This is one small glass. Its step scatters from glass to glass by 0.6 to 1.2 V, depending on the layer, so only the mean of many is a prediction. A state's shares are as the DFT code divides it among the atoms, and another division would give other shares.", "zero_of_the_shifts": "The blank only adds HfO₂ to HfO₂, which should shift nothing, yet its vacuum step lies 0.26 ± 0.05 V from that of the stack with no layer, for an unknown cause. So the zero of these shifts is unsure by about that much, and those from the blank were mostly more negative than the measured ones. This layer's mean shift is negative from the blank and positive from the stack with no layer, so the calculation doesn't show which way it moves a threshold.", "threshold_shift_of_all_cells_V": {"mean": -0.063, "standard_error": 0.071, "cells": 120, "mean_from_the_stack_with_no_layer": 0.221}, "r2SCAN": {"vacuum_step_hafnia_less_silica_eV": -2.33, "slab_gap_eV": 3.276, "highest_filled_state_shares": {"Si": 0.02, "O": 0.95, "Hf": 0.02, "Sc": 0.01, "Sn": 0.0}, "lowest_empty_state_shares": {"Si": 0.04, "O": 0.57, "Hf": 0.04, "Sc": 0.04, "Sn": 0.31}, "threshold_shift_V": 1.479, "largest_force_left_eV_per_angstrom": 0.106, "dopants": {"Sc": {"effective_coordination_number": 3.65, "oxygen_bond_angstrom": 2.007, "share_of_its_oxygens_on_Si": 0.29, "share_of_its_oxygens_on_Hf": 0.43}, "Sn": {"effective_coordination_number": 4.82, "oxygen_bond_angstrom": 2.017, "share_of_its_oxygens_on_Si": 0.43, "share_of_its_oxygens_on_Hf": 0.67}}, "Si_O_Si_bridges": 39, "oxygens_on_one_Si": 18, "O_O_bonds": 0}, "structure_from_the_learned_potentials": {"cell_angstrom": [10.5, 10.5, 29.0], "elements": "Si O Si O O O O O O Si O O O O Si Si O Si O Si O O O O Si O Si Si O O Si O O Si Si Si O O O Si O Si O O O Si Si Si Si O O O O O O O O O O O Si Si O O Si O O Si O O O O O O O Hf Hf O O Hf O O O Hf O O Hf O Hf O O Hf O Hf O O Hf Hf O O Hf O O Hf O O O O Hf Hf Hf O O O O O Hf O Hf O O O O O O O O Hf Hf O O O Hf Hf Hf O O O O O O Hf Hf O Sc O O Sn Sn Sc O Sn O O Sn O O Sn O O O O O O Sn O O", "tags": "00010100001101010001111001111001111101100101001000011001000111011110001111212111112121212121211111221211212122221112212222211211122122121222122211111111111111111111111", "positions_angstrom": [[9.522, 5.212, 6.353], [1.116, 10.161, 7.563], [8.882, 2.516, 6.346], [1.464, 10.178, 11.58], [2.77, 6.05, 5.52], [7.21, 0.415, 12.845], [8.828, 3.955, 5.569], [6.67, 3.954, 8.919], [2.35, 8.626, 5.638], [1.227, 9.735, 5.973], [0.281, 7.994, 12.516], [5.023, 8.935, 20.07], [7.623, 1.512, 6.079], [4.534, 8.353, 9.936], [9.323, 7.994, 6.292], [3.431, 4.46, 9.097], [2.025, 3.406, 5.258], [4.542, 7.228, 8.803], [2.175, 1.933, 7.308], [2.753, 0.602, 11.22], [8.48, 1.134, 10.593], [0.13, 1.146, 9.133], [1.17, 8.092, 9.954], [5.944, 7.46, 7.984], [6.15, 8.318, 6.605], [4.093, 10.272, 11.647], [2.968, 9.504, 15.415], [10.157, 7.987, 9.382], [2.776, 0.72, 9.577], [8.635, 5.38, 7.72], [1.447, 2.0, 5.851], [8.641, 5.839, 12.374], [1.577, 3.404, 13.983], [4.581, 1.577, 16.119], [9.586, 5.424, 11.08], [10.123, 3.802, 15.949], [1.71, 0.561, 5.13], [4.288, 3.13, 9.405], [5.444, 8.018, 12.399], [3.375, 7.465, 6.088], [9.518, 6.581, 5.51], [7.456, 1.614, 11.758], [7.717, 8.217, 6.185], [4.379, 5.748, 9.406], [3.365, 7.484, 7.714], [2.111, 4.739, 6.234], [1.407, 8.552, 11.519], [8.258, 4.146, 8.695], [6.875, 0.624, 7.245], [3.033, 4.495, 7.529], [9.944, 7.774, 7.798], [6.168, 2.118, 10.884], [1.08, 4.387, 16.532], [5.924, 9.937, 6.697], [8.842, 2.826, 7.944], [9.436, 9.336, 9.883], [4.935, 7.755, 5.633], [0.576, 4.932, 6.732], [10.242, 9.147, 5.604], [9.546, 6.688, 10.11], [9.189, 0.342, 9.352], [5.803, 2.644, 9.384], [5.98, 1.523, 8.237], [7.975, 2.87, 12.668], [4.285, 8.644, 11.508], [8.99, 4.231, 10.158], [4.216, 10.46, 16.08], [1.67, 0.915, 8.461], [10.326, 1.927, 5.974], [8.086, 10.448, 8.09], [2.18, 4.407, 10.099], [2.86, 7.957, 11.916], [10.106, 6.059, 18.343], [9.827, 8.806, 17.95], [1.399, 4.666, 23.865], [8.388, 10.271, 18.446], [8.404, 6.111, 22.335], [1.075, 3.522, 19.29], [8.305, 6.326, 20.192], [10.06, 7.624, 19.692], [3.367, 4.14, 18.737], [1.412, 1.091, 20.128], [6.647, 2.275, 21.859], [10.152, 2.227, 19.784], [1.392, 2.222, 23.802], [3.529, 2.609, 15.443], [3.148, 3.518, 23.441], [8.548, 3.542, 19.793], [6.649, 3.525, 23.446], [1.394, 6.339, 20.206], [4.902, 9.916, 23.862], [2.887, 2.205, 19.106], [10.146, 7.518, 21.844], [8.238, 5.062, 18.5], [8.368, 8.87, 19.98], [1.812, 9.191, 16.508], [6.743, 2.435, 19.764], [3.136, 8.017, 19.808], [6.652, 10.245, 22.048], [8.405, 9.923, 23.859], [2.866, 4.798, 14.958], [3.152, 4.989, 22.05], [2.237, 0.101, 14.423], [6.659, 7.73, 19.726], [10.148, 10.244, 22.038], [6.3, 4.098, 18.699], [3.147, 2.268, 21.854], [6.594, 9.07, 18.066], [4.902, 0.859, 22.339], [10.152, 8.772, 23.428], [1.4, 0.856, 22.327], [10.141, 2.272, 21.848], [9.555, 4.604, 14.614], [8.942, 3.96, 17.031], [3.691, 8.241, 14.807], [8.4, 2.23, 23.811], [4.902, 6.107, 22.338], [1.231, 8.818, 19.733], [3.153, 8.77, 23.432], [6.662, 7.523, 21.853], [3.155, 7.516, 21.849], [3.154, 10.241, 22.041], [4.896, 4.668, 23.87], [6.564, 8.63, 14.979], [2.661, 2.044, 11.887], [1.401, 7.475, 23.797], [4.86, 1.371, 20.138], [1.163, 10.104, 18.105], [1.562, 5.283, 18.436], [8.412, 7.479, 23.81], [6.651, 4.996, 22.056], [8.298, 10.15, 16.233], [8.4, 0.863, 22.333], [1.401, 6.102, 22.331], [10.401, 6.548, 13.79], [4.895, 2.225, 23.815], [8.37, 1.061, 20.238], [4.907, 7.476, 23.808], [8.401, 4.673, 23.866], [10.151, 4.99, 22.045], [5.006, 6.366, 20.038], [6.657, 8.773, 23.438], [10.147, 3.519, 23.437], [1.403, 9.916, 23.852], [7.989, 8.081, 16.322], [4.304, 5.358, 16.249], [10.282, 2.212, 15.632], [5.11, 10.417, 18.602], [7.782, 4.542, 13.617], [5.287, 7.267, 14.148], [1.584, 6.241, 14.658], [4.836, 5.443, 18.151], [6.872, 6.533, 17.903], [10.024, 0.93, 18.259], [7.017, 0.056, 14.762], [3.094, 6.74, 18.253], [3.188, 9.877, 18.729], [1.652, 1.787, 15.216], [4.51, 1.811, 17.734], [6.03, 1.661, 15.403], [6.821, 1.096, 18.299], [3.562, 4.92, 13.118], [0.425, 5.089, 11.981], [9.232, 7.32, 15.14], [2.174, 3.952, 12.037], [6.445, 5.584, 14.446], [1.957, 1.449, 17.425]]}, "structure_after_r2SCAN": {"cell_angstrom": [10.5, 10.5, 29.0], "elements": "Si O Si O O O O O O Si O O O O Si Si O Si O Si O O O O Si O Si Si O O Si O O Si Si Si O O O Si O Si O O O Si Si Si Si O O O O O O O O O O O Si Si O O Si O O Si O O O O O O O Hf Hf O O Hf O O O Hf O O Hf O Hf O O Hf O Hf O O Hf Hf O O Hf O O Hf O O O O Hf Hf Hf O O O O O Hf O Hf O O O O O O O O Hf Hf O O O Hf Hf Hf O O O O O O Hf Hf O Sc O O Sn Sn Sc O Sn O O Sn O O Sn O O O O O O Sn O O", "tags": "00010100001101010001111001111001111101100101001000011001000111011110001111212111112121212121211111221211212122221112212222211211122122121222122211111111111111111111111", "positions_angstrom": [[9.522, 5.212, 6.353], [1.116, 10.161, 7.563], [8.882, 2.516, 6.346], [1.435, 10.174, 11.527], [2.77, 6.05, 5.52], [7.113, 0.328, 12.716], [8.828, 3.955, 5.569], [6.67, 3.954, 8.919], [2.35, 8.626, 5.638], [1.227, 9.735, 5.973], [0.27, 8.002, 12.54], [4.631, 8.764, 19.809], [7.623, 1.512, 6.079], [4.505, 8.407, 9.882], [9.323, 7.994, 6.292], [3.412, 4.479, 9.09], [2.025, 3.406, 5.258], [4.542, 7.228, 8.803], [2.175, 1.933, 7.308], [2.731, 0.602, 11.197], [8.454, 1.163, 10.555], [0.135, 1.154, 9.142], [1.114, 8.048, 9.961], [5.944, 7.46, 7.984], [6.15, 8.318, 6.605], [4.063, 10.277, 11.664], [2.683, 9.39, 15.256], [10.107, 7.997, 9.378], [2.79, 0.711, 9.562], [8.635, 5.38, 7.72], [1.447, 2.0, 5.851], [8.504, 5.829, 12.305], [1.33, 3.326, 13.817], [4.293, 1.456, 15.946], [9.497, 5.452, 11.042], [9.835, 3.62, 15.777], [1.71, 0.561, 5.13], [4.265, 3.151, 9.394], [5.377, 7.97, 12.328], [3.375, 7.465, 6.088], [9.518, 6.581, 5.51], [7.384, 1.578, 11.696], [7.717, 8.217, 6.185], [4.355, 5.764, 9.441], [3.365, 7.484, 7.714], [2.111, 4.739, 6.234], [1.368, 8.548, 11.501], [8.258, 4.146, 8.695], [6.875, 0.624, 7.245], [3.033, 4.495, 7.529], [9.944, 7.774, 7.798], [6.099, 2.104, 10.851], [0.797, 4.148, 16.388], [5.924, 9.937, 6.697], [8.842, 2.826, 7.944], [9.426, 9.357, 9.89], [4.935, 7.755, 5.633], [0.576, 4.932, 6.732], [10.242, 9.147, 5.604], [9.437, 6.729, 10.104], [9.184, 0.356, 9.338], [5.776, 2.656, 9.356], [5.98, 1.523, 8.237], [7.862, 2.806, 12.662], [4.247, 8.66, 11.449], [8.983, 4.218, 10.15], [3.918, 10.324, 16.007], [1.67, 0.915, 8.461], [10.326, 1.927, 5.974], [8.086, 10.448, 8.09], [2.12, 4.421, 10.048], [2.832, 7.961, 11.862], [9.74, 5.905, 18.103], [9.459, 8.656, 17.738], [1.0, 4.5, 23.626], [8.011, 10.132, 18.217], [8.005, 5.946, 22.096], [0.723, 3.369, 19.138], [7.936, 6.152, 19.964], [9.68, 7.466, 19.452], [3.003, 3.978, 18.538], [1.007, 0.917, 19.891], [6.248, 2.11, 21.62], [9.767, 2.088, 19.546], [0.993, 2.057, 23.563], [3.254, 2.5, 15.278], [2.748, 3.353, 23.202], [8.156, 3.38, 19.581], [6.25, 3.36, 23.206], [0.994, 6.185, 19.988], [4.503, 9.751, 23.623], [2.523, 2.042, 18.918], [9.746, 7.352, 21.605], [7.891, 4.89, 18.275], [7.984, 8.704, 19.746], [1.471, 9.096, 16.294], [6.356, 2.264, 19.529], [2.746, 7.875, 19.58], [6.253, 10.08, 21.809], [8.005, 9.758, 23.62], [2.583, 4.703, 14.877], [2.753, 4.824, 21.811], [2.039, 0.026, 14.254], [6.29, 7.576, 19.489], [9.749, 10.079, 21.799], [5.943, 3.951, 18.489], [2.747, 2.103, 21.615], [6.214, 8.92, 17.852], [4.503, 0.694, 22.1], [9.752, 8.606, 23.189], [1.0, 0.691, 22.088], [9.741, 2.106, 21.609], [9.345, 4.558, 14.522], [8.655, 3.723, 16.872], [3.419, 8.13, 14.672], [8.001, 2.064, 23.572], [4.503, 5.942, 22.099], [0.845, 8.658, 19.505], [2.754, 8.605, 23.193], [6.263, 7.358, 21.614], [2.756, 7.351, 21.61], [2.754, 10.076, 21.802], [4.497, 4.503, 23.631], [6.222, 8.504, 14.849], [2.637, 2.054, 11.845], [1.002, 7.31, 23.558], [4.484, 1.185, 19.923], [0.776, 9.974, 17.891], [1.188, 5.114, 18.25], [8.012, 7.314, 23.571], [6.252, 4.83, 21.817], [7.969, 10.012, 16.067], [8.0, 0.698, 22.094], [1.002, 5.937, 22.092], [10.235, 6.535, 13.732], [4.495, 2.06, 23.576], [7.98, 0.902, 19.999], [4.508, 7.31, 23.569], [8.002, 4.508, 23.627], [9.751, 4.824, 21.806], [4.634, 6.194, 19.824], [6.258, 8.608, 23.199], [9.748, 3.354, 23.198], [1.003, 9.751, 23.613], [7.642, 7.909, 16.153], [4.073, 5.245, 16.078], [9.988, 2.056, 15.355], [4.715, 10.256, 18.328], [7.611, 4.518, 13.502], [4.977, 7.099, 13.978], [1.319, 6.169, 14.751], [4.473, 5.273, 17.984], [6.565, 6.392, 17.691], [9.643, 0.801, 18.024], [6.738, -0.1, 14.573], [2.709, 6.576, 18.046], [2.79, 9.76, 18.551], [1.384, 1.69, 15.033], [4.162, 1.71, 17.557], [5.72, 1.489, 15.197], [6.439, 0.946, 18.054], [3.335, 4.959, 13.081], [0.334, 5.14, 11.941], [8.934, 7.254, 14.971], [2.03, 3.928, 11.949], [6.214, 5.482, 14.316], [1.598, 1.326, 17.221]]}, "run_times": ["melt and quench of 2 cells with the learned potential PET-MAD, 64 runs (167 atoms): 2,119 to 5,516 s each on 4 vCPUs (AMD EPYC, Intel Xeon).", "r²SCAN relaxation, 127 runs (167 atoms): 116 to 1,240 s each on 16 vCPUs (AMD EPYC, Intel Xeon).", "HSE06 single point, 4 runs (167 atoms): 439 to 842 s each on 16 vCPUs (AMD EPYC, Intel Xeon)."]}